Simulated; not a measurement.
{"material": "Pmc2₁ ScAlN₂(100) on P6₃/mmc Co(10-10)", "what": "A dielectric film's permittivity, and the inverse capacitance of its ideal interface, calculated in r²SCAN+rVV10", "check_against_measurements": "The interface capacitance from this method failed its check against measurements, so it is only an ideal, abrupt interface's and shouldn't be taken for a real device's. On six measured capacitors it did worse than guessing, being about 60 m²/F too low for two of amorphous Al₂O₃, for which sapphire stood in, and from 7 too low to 9 too high for the others. The permittivities were far better than guessing, but also missed the bars that were set beforehand: the static one through a few crystals with soft modes, and the electronic one narrowly.", "cell": {"method": "Both lattices are from r²SCAN+rVV10 in VASP, and the electrode is strained to fit the film. This is the pair's smallest fit, whose faces needn't be those that would grow. The learned potential PET-MAD, with D3's dispersion, relaxed 32 placings and chose the endings and how the two lie. The potential has no spin, so it held the electrode rigid, with stand-ins for any Fe or Co. r²SCAN+rVV10 in our DFT code then relaxed the stack to 0.01 eV/Å, within any symmetry that it nearly had, and with the electrode's last 3 Å held where that potential left it. In DFT the electrode started as a ferromagnet. It wasn't searched for unstable modes, and nothing tests whether the two would react.", "film": {"bulk_lattice_lengths_A": [3.322, 5.916, 4.934], "atoms": 112, "thickness_between_outer_atoms_A": 21.7, "plane_at_the_interface_before_relaxing": "4 Al and 4 N"}, "electrode": {"bulk_lattice_lengths_A": [2.466, 2.466, 4.003], "atoms": 60, "thickness_between_outer_atoms_A": 9.4, "plane_at_the_interface_before_relaxing": "6 Co", "strain_in_the_plane": "+0.0% and −1.5%"}, "shortest_distance_across": "2.05 Å, from the electrode's Co to the film's N"}, "warnings": ["The film is one ordered cell that stands in for an alloy, and its face is named on that cell's axes."], "with_frozen_ions": {"method": "r²SCAN+rVV10, with electrons and then holes drawn in by a charged sheet over the film. The ions are frozen.", "program": "our DFT code", "no_value": "The gate changed the filling of the film's own levels by more than our limit, which is 2% of the added carriers, with both electrons and holes. That says nothing of a real stack's leakage, since this functional's gaps are too narrow and the levels may belong to the film's cut faces."}, "bulk_crystal": {"method": "The dielectric response of the film's bulk crystal in r²SCAN+rVV10, along the film's normal, at 0 K and in a fixed cell", "program": "our DFT code", "known_error": "Against measurements, the electronic value was 5% too high on average (41 crystals). The static one was a median of 5% off (43), but up to 60% too high where a mode is soft, and over three times too high in rutile.", "pressure_at_this_lattice_GPa": -0.7, "static_permittivity": 10.5, "electronic_permittivity": 5.41}, "structure": {"about": "As relaxed above. The first 112 atoms are the film's.", "cell_in_the_plane_A": [[4.934, 0.0], [0.0, 11.831]], "symbols": "Sc Sc N N Al Al N N Sc Sc N N Al Al N N Sc Sc N N Al Al N N Sc Sc N N Al Al N N Sc Sc N N Al Al N N Sc Sc N N Al Al N N Sc Sc N N Al Al N N Sc Sc N N Al Al N N Sc Sc N N Al Al N N Sc Sc N N Al Al N N Sc Sc N N Al Al N N Sc Sc N N Al Al N N Sc Sc N N Al Al N N Sc Sc N N Al Al N N Co Co Co Co Co Co Co Co Co Co Co Co Co Co Co Co Co Co Co Co Co Co Co Co Co Co Co Co Co Co Co Co Co Co Co Co Co Co Co Co Co Co Co Co Co Co Co Co Co Co Co Co Co Co Co Co Co Co Co Co", "positions_A": "5.34 4.91 38.42; 2.87 1.01 38.42; 2.49 4.95 38.27; 4.95 0.96 38.27; 2.95 3.92 36.75; 0.48 1.99 36.75; 4.84 3.79 36.80; 2.37 2.13 36.80; 5.34 4.88 35.11; 2.87 1.03 35.11; 2.57 4.83 35.07; 5.03 1.09 35.07; 2.98 3.90 33.43; 0.51 2.02 33.43; 4.87 3.79 33.44; 2.40 2.12 33.44; 5.36 4.88 31.78; 2.89 1.03 31.78; 2.58 4.83 31.77; 5.05 1.08 31.77; 2.99 3.90 30.12; 0.52 2.01 30.12; 4.87 3.79 30.12; 2.40 2.13 30.12; 5.36 4.88 28.47; 2.89 1.03 28.47; 2.58 4.83 28.46; 5.05 1.08 28.46; 2.99 3.90 26.81; 0.52 2.01 26.81; 4.87 3.79 26.81; 2.40 2.13 26.81; 5.36 4.88 25.15; 2.90 1.03 25.15; 2.59 4.83 25.16; 5.05 1.08 25.16; 2.99 3.90 23.51; 0.52 2.01 23.51; 4.87 3.79 23.49; 2.40 2.12 23.49; 5.36 4.89 21.84; 2.89 1.02 21.84; 2.58 4.84 21.87; 5.05 1.08 21.87; 2.98 3.89 20.24; 0.51 2.03 20.24; 4.86 3.80 20.17; 2.40 2.11 20.17; 5.31 4.88 18.46; 2.84 1.04 18.46; 2.54 4.80 18.63; 5.01 1.11 18.63; 2.85 3.87 17.03; 0.38 2.05 17.03; 4.77 3.84 16.70; 2.30 2.08 16.70; 5.34 10.81 38.40; 2.87 6.93 38.40; 2.49 10.86 38.25; 4.95 6.89 38.25; 2.95 9.84 36.72; 0.48 7.91 36.72; 4.84 9.70 36.77; 2.37 8.04 36.77; 5.34 10.80 35.09; 2.87 6.95 35.09; 2.57 10.74 35.04; 5.04 7.00 35.04; 2.98 9.81 33.41; 0.51 7.93 33.41; 4.87 9.71 33.42; 2.40 8.03 33.42; 5.36 10.80 31.76; 2.89 6.95 31.76; 2.58 10.75 31.74; 5.05 7.00 31.74; 2.99 9.82 30.09; 0.52 7.93 30.09; 4.87 9.71 30.09; 2.40 8.04 30.09; 5.36 10.79 28.43; 2.89 6.95 28.43; 2.59 10.75 28.43; 5.05 7.00 28.43; 2.99 9.82 26.77; 0.52 7.93 26.77; 4.87 9.70 26.76; 2.40 8.04 26.76; 5.36 10.79 25.11; 2.89 6.95 25.11; 2.59 10.75 25.11; 5.05 7.00 25.11; 2.99 9.81 23.45; 0.52 7.93 23.45; 4.87 9.71 23.43; 2.41 8.04 23.43; 5.35 10.79 21.77; 2.89 6.95 21.77; 2.58 10.73 21.79; 5.05 7.01 21.79; 2.98 9.80 20.15; 0.51 7.94 20.15; 4.86 9.72 20.07; 2.40 8.02 20.07; 5.31 10.81 18.37; 2.84 6.94 18.37; 2.53 10.80 18.56; 5.00 6.95 18.56; 2.92 9.99 16.94; 0.45 7.76 16.94; 4.77 9.58 16.77; 2.30 8.16 16.77; 2.51 10.84 6.00; 1.28 0.99 6.72; 1.28 10.84 8.15; 0.04 0.99 8.87; 2.51 10.85 10.30; 1.26 0.98 11.03; 1.26 10.86 12.47; 0.01 0.99 13.25; 2.54 10.89 14.54; 1.30 0.88 15.23; 2.51 6.90 6.00; 1.28 8.87 6.72; 1.28 6.90 8.15; 0.04 8.87 8.87; 2.51 6.90 10.31; 1.28 8.89 11.00; 1.27 6.90 12.42; 0.06 8.88 13.11; 2.42 6.88 14.66; 1.33 9.06 15.20; 2.51 2.96 6.00; 1.28 4.93 6.72; 1.28 2.96 8.15; 0.04 4.93 8.87; 2.50 2.95 10.31; 1.27 4.91 11.03; 1.25 2.93 12.47; 0.05 4.90 13.16; 2.40 2.95 14.62; 1.19 4.93 15.42; 0.04 10.84 6.00; 3.74 0.99 6.72; 3.74 10.84 8.15; 2.51 0.99 8.87; 0.04 10.85 10.31; 3.74 1.00 11.03; 3.74 10.84 12.42; 2.52 1.01 13.16; -0.05 10.86 14.66; 3.66 0.98 15.42; 0.04 6.90 6.00; 3.74 8.87 6.72; 3.74 6.90 8.15; 2.51 8.87 8.87; 0.04 6.89 10.30; 3.75 8.86 11.00; 3.73 6.89 12.47; 2.53 8.86 13.11; 0.07 6.86 14.54; 3.80 8.68 15.20; 0.04 2.96 6.00; 3.74 4.93 6.72; 3.74 2.96 8.15; 2.51 4.93 8.87; 0.03 2.96 10.31; 3.73 4.94 11.03; 3.72 2.98 12.47; 2.48 4.93 13.25; -0.06 2.96 14.62; 3.77 5.03 15.23"}, "run_times": ["structure search with the learned potential PET-MAD and D3 (172 atoms): 309 s on 16 vCPUs (Intel Xeon).", "r²SCAN+rVV10 relaxation of the stack in our DFT code (172 atoms): 691 s on 32 vCPUs (AMD EPYC).", "r²SCAN+rVV10 gating of the stack with frozen ions in our DFT code (172 atoms): 1,053 s on 32 vCPUs (AMD EPYC).", "r²SCAN+rVV10 gating of the stack in our DFT code, with no result: 1,058 s on 32 vCPUs (AMD EPYC).", "r²SCAN+rVV10 dielectric response of the bulk crystal in our DFT code (8 atoms): 21 s on 16 vCPUs (AMD EPYC)."]}